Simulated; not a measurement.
{"formula": "Y3Mg3CuAuAl", "space_group": "P-6", "property": "Bader charges", "method": {"name": "r²SCAN, with Bader's analysis of the density", "program": "our DFT code", "known_error": "In our tests on over 100 crystals, our DFT code's and VASP's mean charges of an element differed by 0.01 e in the median, and by about 0.3 e at most, in perchlorates, where our DFT code's match a calculation with all the electrons."}, "notes": ["A Bader charge is not an oxidation state: in a salt it's usually smaller, and in an alloy it also counts how the atoms share the space.", "Our own script averages the atoms' charges, and gives any maximum of the density on a bond between two like atoms of a non-metal or metalloid to those atoms.", "Electrons between the atoms, as in an electride, count as an atom's unless the density has a maximum there.", "The values leave out spin–orbit coupling."], "values": {"mean_charges_e": {"Y": 1.54, "Mg": 1.29, "Cu": -3.06, "Au": -2.9, "Al": -2.56}, "mean_basin_volumes_Å3": {"Y": 18.0, "Mg": 8.9, "Cu": 41.0, "Au": 40.6, "Al": 41.5}}, "structure": {"cell": {"a": 7.685, "c": 3.981}, "sites": [["Y", "3j", 0.0123, 0.4144, 0], ["Mg", "3k", 0.2431, 0.2386, 0.5], ["Cu", "1a", 0, 0, 0], ["Au", "1d", "1/3", "2/3", 0.5], ["Al", "1f", "2/3", "1/3", 0.5]], "relaxed_in": "r²SCAN", "starting_structure": "a calculated one from the Open Quantum Materials Database"}, "ground_state": {"method": "r²SCAN", "program": "our DFT code", "energy_above_hull_meV_per_atom": 9, "magnetic_order": "none"}, "run_times": {"this_property": ["Our DFT code, r²SCAN single point with Bader charges (9 atoms, 588 k-points): 43 s on 4 vCPUs (AMD EPYC)."]}}